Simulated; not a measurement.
{"formula": "Sc2RuGa", "space_group": "P4/mmm", "property": "relaxed structure and formation energy", "method": {"name": "r²SCAN", "program": "dft", "known_error": "On alloys and other crystals with few anions or none in our tests, it missed measured formation enthalpies by 0.05 eV per atom and volumes by 1.5% on average. Its competing phases and elements may have used any of our builds. Put on one zero, their energies agreed within 0.13 meV per atom in nine of ten, but about one magnetic run in fifty ended in another state."}, "notes": ["A learned potential took the relaxation's first steps, and DFT finished it. No distortion of lower symmetry was looked for, except any that an order of spins or orbitals brings, so the crystal may be unstable against one.", "The hull is built from a list of measured and predicted phases of these elements, in the same method. Most of those were relaxed by a learned potential and then loosely by DFT, which in a few left the potential's cell as it was.", "In our tests the cohesive energies of 22 transition metals missed by 0.4 eV per atom on average, and a compound carries its elements' errors in proportion.", "The states at the Fermi level are averaged over about 0.1 eV.", "The formation energy is relative to hcp Sc (ferromagnetic in r²SCAN, unlike the real metal; the moments lower that metal by about 40 meV per Sc atom), hcp Ru and α-Ga."], "caution": "Some of these results are doubtful; see the notes after them.", "values": {"formation_energy_eV_per_atom": -0.659, "energy_above_hull_meV_per_atom": 47, "cohesive_energy_eV_per_atom": 4.96, "band_gap_eV": 0.0, "states_at_fermi_level_per_eV_per_atom": 0.43, "unenhanced_sommerfeld_coefficient_mJ_per_K2_per_mol_of_atoms": 1.01, "density_g_per_cm3": 6.24, "volume_Å3_per_atom": 17.33, "magnetic_order": "none", "dimensions_of_bonding": 3, "is_polar": false, "nearest_neighbours_Å": {"Sc–Ga": 2.82, "Sc–Ru": 2.82}, "neighbours": {"Sc": "4 Ru at 2.82 Å, 4 Ga at 2.82 Å and 6 Sc (4 at 3.22 and 2 at 3.34 Å)", "Ru": "8 Sc at 2.82 Å and 4 Ga at 3.22 Å", "Ga": "8 Sc at 2.82 Å and 4 Ru at 3.22 Å"}, "shortest_distances_of_other_pairs_Å": {"Ru–Ru": 3.34, "Ga–Ga": 3.34}, "lowest_mixture_of_other_formulas": [{"formula": "Sc3RuGa2", "space_group": "P4/mmm", "share_of_atoms": 0.5, "formation_energy_eV_per_atom": -0.701, "structure_is_from": "OQMD"}, {"formula": "Sc3Ru2Ga", "space_group": "P4/mmm", "share_of_atoms": 0.5, "formation_energy_eV_per_atom": -0.678, "structure_is_from": "OQMD"}], "energy_above_that_mixture_meV_per_atom": 30}, "structure": {"cell": {"a": 4.559, "c": 3.335}, "sites": [["Sc", "2e", 0, 0.5, 0.5], ["Ru", "1a", 0, 0, 0], ["Ga", "1c", 0.5, 0.5, 0]], "relaxed_in": "r²SCAN", "before_relaxation": {"source": "a calculated one from the Open Quantum Materials Database", "space_group": "P4/mmm", "cell": {"a": 4.583, "c": 3.343}, "sites": [["Sc", "2e", 0, 0.5, 0.5], ["Ru", "1a", 0, 0, 0], ["Ga", "1c", 0.5, 0.5, 0]]}}, "notes_on_the_results": {"notes": ["The crystal lies 47 meV per atom above another structure of this formula, one built by analogy with a form of Sc₂RuIn, in space group P4/mmm too but with its atoms arranged differently. That structure has a formation energy of −0.706 eV per atom and 17.5 Å³ per atom, and is listed with 4 atoms in its primitive cell. On its own mesh of k-points, that structure's gap is zero in r²SCAN.", "No lower state came from starting with parallel or opposed spins."]}, "run_times": {"relaxation_and_ground_state": ["The learned potential PET-MAD, first guess at the structure, which DFT may not use (4 atoms): 11 s on 4 vCPUs (AMD EPYC).", "r²SCAN single point, 10 runs: from 5 s (4 atoms, 512 k-points, light settings) to 30 s (8 atoms, 224 k-points, spin-polarised, light settings) on 4 vCPUs, summing to 2.4 min.", "r²SCAN relaxation (4 atoms, 512 k-points, 4 steps): 13 s on 4 vCPUs (Intel Xeon).", "r²SCAN relaxation (4 atoms, 3,146 k-points, 4 steps): 14 s on 16 vCPUs (Intel Xeon).", "r²SCAN single point with band energies (4 atoms, 576 k-points, bands at 273 k-points): 12 s on 4 vCPUs (Intel Xeon).", "Together these used 16 vCPU-minutes."]}}